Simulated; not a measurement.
{"property": "core-level binding energies and their shifts (XPS)", "surface": "Si(100)-(2×1), with one H on each dimer atom", "species": "What this step leaves on the surface.", "step": "Ligand exchange on a hydrogen-ended face, on Si(100)-(2×1), with one H on each dimer atom: Si(nPr)Cl₃ binds at Si–H and loses Cl as HCl", "equation": "Si–H* + Si(nPr)Cl₃ → Si–Si(nPr)Cl₂* + HCl", "notation": "A star marks what is bound to the surface. nPr is propyl.", "molecules": ["Si(nPr)Cl₃, trichloro(propyl)silane", "HCl, hydrogen chloride"], "structure_from": "r²SCAN+rVV10 in our DFT code relaxed it, after a search with a learned potential. In that functional the step's energy is +0.51 eV, where a negative one is downhill. That doesn't show that the step occurs, and the product may have lower forms.", "series": ["Core levels after a step on several surfaces: Si(nPr)Cl₃ binds at X–H and loses Cl as HCl, changing the surface", "Core levels after a step on Si(100)-(2×1), with one H on each dimer atom: Si(nPr)L₃ binds at Si–H and loses L as HL, changing the ligand L", "Core levels after a step on Si(100)-(2×1), with one H on each dimer atom: a precursor of Si binds at Si–H and loses Cl as HCl, changing the rest of the precursor"], "slab": "The slab was cut from the bulk crystal, with 7 atomic layers and an H-capped back. The lowest 2 layers and their H are held. Here its cell has 57 Si, 30 H, 3 C and 2 Cl in all, on 1.18 nm², which makes 0.85 of the added species per nm². This is the flat monohydride, whereas a wafer that was last cleaned in HF is rougher and richer in H.", "definition": "A binding energy is the energy that takes one electron out of that atom's core shell, with the other electrons relaxed and the nuclei held, as in the main line of an X-ray photoelectron spectrum (XPS). It counts from the clean face's vacuum level, with the substrate's own lines held where they are on the clean face, as spectra are aligned in practice. A measured spectrum counts from the sample's Fermi level, and so lies several eV lower, so it's the distances between the lines here, the substrate's included, that compare with one. A shift is this line less the other, so that a positive one is a higher binding energy. Its initial-state part is the change in the depth of the shell's Kohn–Sham level without a hole, and its final-state part is the rest, which is negative where the hole is better screened. Satellites, multiplets and vibrations are left out.", "method": "Plane-wave PAW DFT in VASP 6.6.1, in r²SCAN, HSE06 and PBEsol, all on that one structure, with a cutoff of 450 eV, real-space projectors, Gaussian smearing of 0.05 eV, a shifted 2×2 mesh, and the Coulomb kernel cut off across the vacuum. The PAW files are Si_GW, H, C and Cl_GW. Each energy is the difference of two self-consistent total energies, with and without the hole (ΔSCF). The hole is spherical and has no spin, and the rest of the core is frozen. The runs have no spin. The electron leaves the slab. Our own classical correction turns the thin slab, with a hole in every cell, into a thick solid with one hole. It treats the hole as a charge in a layered dielectric (after Komsa and Pasquarello, Phys. Rev. Lett. 110, 095505, 2013), whose permittivity is the slab's own answer to a field in r²SCAN. With a hole the bands' fillings are held, with few or no empty bands, so VASP's warnings of too few bands and of their order are expected. The energy is minimised until a step gains under 3 meV, or for at most 16 steps (twice, if those still gain over 30), in PBEsol from the ground state's orbitals, and then in each other functional from the last one's. That aims at the state which grows out of the ground state, though where the hole pulls an empty level down, electrons can drift into it. HSE06 took one point of that mesh, plus r²SCAN's change from there to the whole mesh. Charges are Bader's, from critic2, and count the hole's own. They're only a rough guide to a shift, since a hole makes its atom's basin swell, and the border between two atoms of one element moves easily. So a species' gain of Bader electrons overstates what the hole draws from the slab, most of all where its atom is bonded to the surface. A bond here is a distance within about 0.4 Å of the sum of two covalent radii. For H that is 0.3 Å, so a line's fragment may be named without an H that bridges to the surface.", "scale": "The calculation gives only differences, so each functional is made to match one measured line of each element, which no shift depends on: Si 2p3/2 at 107.1 eV in SiH4 gas (our estimate from the 107.3 eV that Ozaki et al., 2016 give for Si 2p, which we take for the doublet's centre); Cl 2p3/2 at 207.39 eV in HCl gas (as given by Beach, 1985); C 1s at 290.84 eV in CH4 gas (as given by Wang and Chong, 2025).", "known_errors": "Our lab check was on bare and ended faces of Si, Ge, diamond and SiC, small organic molecules on Si and Ge, and bare III–V faces. r²SCAN missed 31 measured shifts between two lines of one element in one sample by 0.12 eV on average, or 25% of their mean size (HSE06 by 0.12 eV and PBEsol by 0.14 eV), and by 0.6 at most, and had the right sign in 24 of the 25 of 0.2 eV or more. It missed 6 distances between lines of unlike elements by 0.17 eV on average, or 0.06% (HSE06 by 0.16 eV and PBEsol by 0.24 eV), and by 0.3 at most. In a change of those from one species or surface to another it missed by 0.23 eV, or 25% of the changes' mean size. That met our own marks. It had no case like this one, with such a species on this sort of substrate, so these values' errors may be larger. On the molecules by which we chose the PAW files, r²SCAN's shifts differed on average from those of all-electron PySCF, whose whole core relaxes, by 0.18 eV for Si (7%; 6 molecules; 0.11 eV in the final-state part alone), 0.09 eV for Cl (3%; 7 molecules; 0.03 eV in the final-state part alone) and 0.05 eV for C (1%; 10 molecules; 0.03 eV in the final-state part alone). In tests on a few insulators and semiconductors, a line moved by 0.03 eV on average and 0.16 at most with the holes twice as far apart, at the same coverage (21 holes, in PBEsol); by 0.03 eV on average and 0.10 at most with a thicker slab (9 holes, in PBEsol); by 0.01 eV on average and 0.08 at most with a finer k-mesh (15 holes, in PBEsol); by 0.03 eV on average and 0.13 at most with a cutoff of 600 eV and exact projectors (9 holes, in r²SCAN). No shift of a surface species from a free molecule was checked against measurements, and such a one also has the error of the face's vacuum level. The lines are for this coverage, and include the field of the species in the other cells. In three PBEsol tests outside metals, a quarter of the coverage moved a line by 0.14 to 0.37 eV, or 14 to 27% of the species' change to the vacuum level. A line also depends on its structure: bonds 0.02 Å shorter moved one molecule's Hf 4f by 0.22 eV.", "substrate": {"about": "Its own lines are of a hole on one atom near the clean slab's middle, which is only 4 Å under its outermost atoms, moved by their initial-state shifts to the mean of that element's atoms there.", "binding_energy_eV": {"Si 2p3/2": {"r²SCAN": 103.85, "HSE06": 103.91, "PBEsol": 103.99}}, "standard_deviation_of_those_atoms'_levels_in_r²SCAN_eV": {"Si": 0.17}, "electronic_permittivity_in_the_slab's_middle_in_r²SCAN": 11.2, "change_of_the_vacuum_level_from_the_clean_face's_in_r²SCAN_eV": 0.08}, "lines": [{"line": "Si 2p3/2", "atom": "Si1", "which_is": "Si in C3H7Cl2Si, bonded to C and 2 Cl, and to Si of the surface", "atoms_like_it_with_itself": 1, "bond_lengths_ang": {"C": [1.86], "Cl": [2.07, 2.08], "surface Si": [2.34]}, "height_over_the_clean_face's_outermost_heavy_atom_ang": 2.3, "binding_energy_eV": {"r²SCAN": 106.17, "HSE06": 106.24, "PBEsol": 106.1}, "shifts": [{"from": "the substrate's own line", "eV": {"r²SCAN": 2.33, "HSE06": 2.33, "PBEsol": 2.11}, "initial-state_part_in_r²SCAN_eV": 1.35, "final-state_part_in_r²SCAN_eV": 0.98}, {"from": "free Si(nPr)Cl3's Si bonded to C and 3 Cl", "eV": {"r²SCAN": -2.73, "HSE06": -2.74, "PBEsol": -2.66}, "initial-state_part_in_r²SCAN_eV": -0.82, "final-state_part_in_r²SCAN_eV": -1.91}], "in_r²SCAN": {"bader_charge_without_and_with_the_hole_e": [1.96, 1.11], "species'_gain_of_bader_electrons_with_the_hole": 0.69, "correction_for_the_hole's_images_already_included_eV": 2.86}}, {"line": "Cl 2p3/2", "atom": "Cl2", "which_is": "Cl in C3H7Cl2Si, bonded to Si", "atoms_like_it_with_itself": 2, "bond_lengths_ang": {"Si": [2.08]}, "height_over_the_clean_face's_outermost_heavy_atom_ang": 3.0, "binding_energy_eV": {"r²SCAN": 204.23, "HSE06": 204.19, "PBEsol": 204.19}, "shifts": [{"from": "free Si(nPr)Cl3's Cl bonded to Si", "eV": {"r²SCAN": -1.92, "HSE06": -1.95, "PBEsol": -1.94}, "initial-state_part_in_r²SCAN_eV": -0.26, "final-state_part_in_r²SCAN_eV": -1.66}], "in_r²SCAN": {"bader_charge_without_and_with_the_hole_e": [-0.76, -0.01], "species'_gain_of_bader_electrons_with_the_hole": 0.44, "correction_for_the_hole's_images_already_included_eV": 2.97}}, {"line": "C 1s", "atom": "C3", "which_is": "C in C3H7Cl2Si, bonded to 2 H, C and Si", "atoms_like_it_with_itself": 1, "bond_lengths_ang": {"H": [1.1, 1.1], "C": [1.53], "Si": [1.86]}, "height_over_the_clean_face's_outermost_heavy_atom_ang": 3.0, "binding_energy_eV": {"r²SCAN": 289.0, "HSE06": 289.03, "PBEsol": 289.05}, "shifts": [{"from": "free Si(nPr)Cl3's C bonded to 2 H, C and Si", "eV": {"r²SCAN": -1.61, "HSE06": -1.64, "PBEsol": -1.64}, "initial-state_part_in_r²SCAN_eV": -0.18, "final-state_part_in_r²SCAN_eV": -1.43}], "in_r²SCAN": {"bader_charge_without_and_with_the_hole_e": [-0.74, -1.4], "species'_gain_of_bader_electrons_with_the_hole": 0.43, "correction_for_the_hole's_images_already_included_eV": 3.04}}, {"line": "C 1s", "atom": "C4", "which_is": "C in C3H7Cl2Si, bonded to 2 H and 2 C", "atoms_like_it_with_itself": 1, "bond_lengths_ang": {"H": [1.09, 1.1], "C": [1.52, 1.53]}, "height_over_the_clean_face's_outermost_heavy_atom_ang": 2.8, "binding_energy_eV": {"r²SCAN": 289.5, "HSE06": 289.51, "PBEsol": 289.5}, "shifts": [{"from": "free Si(nPr)Cl3's C bonded to 2 H and 2 C", "eV": {"r²SCAN": -1.52, "HSE06": -1.53, "PBEsol": -1.56}, "initial-state_part_in_r²SCAN_eV": -0.12, "final-state_part_in_r²SCAN_eV": -1.4}], "in_r²SCAN": {"bader_charge_without_and_with_the_hole_e": [0.04, -1.07], "species'_gain_of_bader_electrons_with_the_hole": 0.26, "correction_for_the_hole's_images_already_included_eV": 3.04}}, {"line": "C 1s", "atom": "C5", "which_is": "C in C3H7Cl2Si, bonded to 3 H and C", "atoms_like_it_with_itself": 1, "bond_lengths_ang": {"H": [1.09, 1.09, 1.09], "C": [1.52]}, "height_over_the_clean_face's_outermost_heavy_atom_ang": 3.6, "binding_energy_eV": {"r²SCAN": 289.33, "HSE06": 289.33, "PBEsol": 289.33}, "shifts": [{"from": "free Si(nPr)Cl3's C bonded to 3 H and C", "eV": {"r²SCAN": -1.45, "HSE06": -1.46, "PBEsol": -1.48}, "initial-state_part_in_r²SCAN_eV": -0.17, "final-state_part_in_r²SCAN_eV": -1.28}], "in_r²SCAN": {"bader_charge_without_and_with_the_hole_e": [-0.05, -1.14], "species'_gain_of_bader_electrons_with_the_hole": 0.23, "correction_for_the_hole's_images_already_included_eV": 3.19}}, {"line": "Si 2p3/2", "atom": "Si6", "which_is": "surface Si bonded to 3 Si, and to Si of the species", "atoms_like_it_with_itself": 1, "bond_lengths_ang": {"Si": [2.36, 2.37, 2.41], "species Si": [2.34]}, "height_over_the_clean_face's_outermost_heavy_atom_ang": 0.0, "binding_energy_eV": {"r²SCAN": 103.99, "HSE06": 104.07, "PBEsol": 104.12}, "shifts": [{"from": "the substrate's own line", "eV": {"r²SCAN": 0.14, "HSE06": 0.16, "PBEsol": 0.13}, "initial-state_part_in_r²SCAN_eV": 0.03, "final-state_part_in_r²SCAN_eV": 0.11}], "in_r²SCAN": {"bader_charge_without_and_with_the_hole_e": [0.11, -1.48], "correction_for_the_hole's_images_already_included_eV": 2.54}}], "agreement_of_the_functionals": {"shifts_whose_sign_they_agree_on": 7, "shifts_whose_sign_they_disagree_on": 0, "their_mean_span": "0.07 eV, or 4% of the shifts' mean size"}, "clean_face's_top_atoms'_binding_energies_in_r²SCAN_eV": ["Si bonded to H and 3 Si, 0.0 Å deep: 104.12", "Si bonded to 4 Si, 1.2 Å deep: 103.87"], "structure": {"about": "In Å, with z along the outward normal. The atoms with lines are numbered, and the rest of the species and the slab's nearest atoms follow.", "cell_ang": [[10.872, 0.0, 0.0], [0.0, 10.872, 0.0], [0.0, 0.0, 24.0]], "atoms": ["Si1 0.00 0.00 0.00", "Cl2 -0.30 -1.93 0.71", "C3 -1.34 1.06 0.72", "C4 -2.78 0.59 0.46", "C5 -3.79 1.36 1.30", "Si6 0.33 -0.22 -2.31", "H -3.73 2.43 1.10", "H -3.59 1.21 2.36", "H -4.81 1.03 1.10", "H -2.86 -0.48 0.68", "H -3.01 0.70 -0.61", "H -1.15 1.08 1.80", "H -1.20 2.09 0.37", "Cl 1.81 0.64 0.78", "H 7.84 3.21 -0.94", "H 5.10 0.42 -0.93", "Si -1.48 -1.14 -3.52", "Si 1.24 1.60 -3.51", "Si 2.04 -1.92 -2.34", "H -2.85 -2.57 -0.94", "H 2.69 2.97 -0.94", "H 2.44 -2.29 -0.95", "Si 7.45 3.55 -2.34", "Si 6.52 1.74 -3.53", "H -0.34 -5.02 -0.92", "Si 2.52 0.32 -5.03", "Si -0.20 -2.41 -5.03", "Si 4.73 0.82 -2.32"]}, "run_times": ["the ground state of a slab in VASP, in PBEsol and then r²SCAN, with its answer to a field (92 atoms): 397 s on 16 vCPUs (AMD EPYC).", "the ground state of a slab in VASP, in PBEsol and then r²SCAN and then HSE06 (92 atoms): 581 s on 16 vCPUs (AMD EPYC).", "a core hole of a slab in VASP, in PBEsol and then r²SCAN, 6 runs (92 atoms): 185 to 285 s each on 16 vCPUs (AMD EPYC, Intel Xeon).", "a core hole of a slab in VASP, in PBEsol and then r²SCAN and then HSE06, 6 runs (92 atoms): 285 to 487 s each on 16 vCPUs (AMD EPYC, Intel Xeon)."]}